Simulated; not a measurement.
{"formula": "MgFeGe2O6", "space_group": "C2/c", "property": "magnetic ordering temperature, exchange couplings and magnons", "method": {"name": "r²SCAN+U (U = 2.5 eV on Fe) fit to collinear orders' energies, with a classical Monte Carlo", "program": "The DFT code and UppASD 6.0.2", "known_error": "On oxides and fluorides with a U it was mostly too low, and came within a quarter of the measured ordering temperature for 7 of 9 in our first test but only 1 of 11 in a second, where it gave 0.1 to 2 times the measured one, and it was far too high for a ferromagnetic iodide."}, "notes": ["The couplings are from the energies of collinear orders, with the relaxed crystal held. 14 runs were made, in cells of up to 40 atoms. The k-meshes have 24 to 48 points.", "The magnons are from linear spin-wave theory without anisotropy.", "The Curie–Weiss temperature is much rougher than an ordering temperature, and can have the wrong sign where couplings compete.", "A coupling's neighbours are the number of such pairs that an atom of its first site has, on average.", "With the same couplings, quantum spins S would have mean-field and Curie–Weiss temperatures (S + 1)/S times as large as these classical ones.", "With a U the couplings and magnons may still be too strong. Classical spins order too low, which can hide that in the temperature.", "The remaining notes are on the crystal's structure and ground state.", "In our tests on oxides, the gap in r²SCAN with a U missed measured ones by 0.5 eV on average, and was about as often too wide as too narrow.", "r²SCAN+U can choose the wrong magnetic order, or give one to a crystal that really has none."], "structure": {"cell": {"a": 9.671, "b": 9.041, "c": 5.174, "beta": 99.8}, "sites": [["Mg", "4e", 0, 0.2294, 0.25], ["Fe", "4e", 0, 0.5913, 0.25], ["Ge", "8f", 0.198, 0.0941, 0.7886], ["O", "8f", 0.1147, 0.2391, 0.6151], ["O", "8f", 0.1194, 0.405, 0.141], ["O", "8f", 0.1395, 0.0696, 0.0997]], "relaxed_in": "r²SCAN+U (U = 2.5 eV on Fe)", "starting_structure": "a calculated one from the Materials Project"}, "values": {"neel_temperature_K": 22, "mean_field_temperature_K": 43, "curie_weiss_temperature_K": 27, "model_keeps_the_order": true, "magnon_bandwidth_meV": 9.9, "fastest_magnon_speed_km_per_s": 0.97, "slowest_magnon_speed_km_per_s": 0.65, "mean_spins_with_what_they_induce_μB": {"Fe": 4.0}, "chief_couplings": [{"pair": "Fe–Fe", "distance_Å": 3.07, "neighbours": 2, "spins": "parallel", "J_meV": 4.45}, {"pair": "Fe–Fe", "distance_Å": 5.17, "neighbours": 2, "spins": "parallel", "J_meV": 0.09}, {"pair": "Fe–Fe", "distance_Å": 5.84, "neighbours": 2, "spins": "opposed", "J_meV": -0.93}, {"pair": "Fe–Fe", "distance_Å": 6.52, "neighbours": 2, "spins": "opposed", "J_meV": -0.04}, {"pair": "Fe–Fe", "distance_Å": 6.62, "neighbours": 4, "spins": "opposed", "J_meV": -0.03}]}, "ground_state": {"method": "r²SCAN+U", "program": "dft", "energy_above_hull_meV_per_atom": 9, "magnetic_order": "antiferromagnetic"}, "notes_on_the_results": {"notes": ["They are fitted to E = −Σ J e·e over pairs of unit vectors, so a positive J favours parallel spins. There are 5 couplings, out to 6.6 Å, which take in those of longer bonds. The fit misses the energies by 0.04 meV per spin, where those energies span 11 meV per spin.", "All of one atom's couplings add up to: Fe +11.2 meV. In such a sum each counts as positive where it favours this order. In the model, parallel spins lie 2.1 meV per spin above this order, with the structure held.", "In the model this order is stable against every small turn, so no spiral, canting or other order lies lower."]}, "run_times": {"this_property": ["r²SCAN+U single point, 12 runs (40 atoms, 24 k-points, spin-polarised): 13 to 36 s each on 16 vCPUs, summing to 4.1 min.", "r²SCAN+U single point, 2 runs (20 atoms, 48 k-points, spin-polarised): 23 to 39 s each on 4 vCPUs (AMD EPYC).", "UppASD, classical Heisenberg Monte Carlo temperature scan with the model's ground state and spin waves (4 spins and 24 couplings per cell, supercells of some thousands of spins): 16 s on 16 vCPUs (Intel Xeon).", "Together these used 74 vCPU-minutes."]}}